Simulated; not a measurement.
{"material": "amorphous SiO₂/largely crystalline HfO₂ with an oxide layer of 75% Ga and 25% Al", "family": "dipole layers between amorphous silica and largely crystalline hafnia", "design": {"dopant": "Al", "codopant": "Ga", "share": 75}, "added_cations_1e14_per_cm2": {"Al": 1.81, "Ga": 5.44}, "method": "Learned potentials made this structure. NEP89 quenched the two films, and PET-MAD relaxed them, and then, with every mass set to 25 u, melted the middle of the stack at 5000 K, held it at 3200 K for 4.5 ps, cooled it to 1400 K in 9 ps and then to 100 K, and relaxed it. r²SCAN at 500 eV (PAW, Γ point, dipole correction) then relaxed it for up to 12 steps, towards 0.12 eV/Å. Atoms tagged 0 stayed where the potentials put them, and those tagged 2 moved as one body. The undoped stacks' and crystalline oxides' values were calculated beforehand in the DFT code, with the same PAW files. A threshold shift is the vacuum step of a blank, which is the same stack with a layer of HfO₂, less this stack's.", "check_against_measurements": "This method missed its check: for six elements, differences between mean shifts were 0.32 V off, where 0.25 was allowed and predicting no change gives 0.44. That supports a large change's direction, and not its size. The other quantities are unchecked. Measured with Al alone, in other stacks: +40 mV for each 10¹⁴/cm² (Suarez-Segovia et al., IEEE Electron Device Letters), and +0.12 V for 0.56 nm of its oxide (Zheng et al., IEEE Transactions on Electron Devices, 2022). No measured shift was compared for Ga.", "limits": "There is no silicon channel, gate metal or fixed charge, and the layer was put at the interface by hand. The potentials have no explicit long-range electrostatics. PET-MAD's energies favour large dipoles more than r²SCAN's do, so it probably exaggerates differences between layers. The slab's free faces can set its gap. The melt's height is fixed by an assumed volume for each oxide, which the added thickness mostly repeats.", "note": "This is one small glass. Its step scatters from glass to glass by 0.6 to 1.2 V, depending on the layer, so only the mean of many is a prediction. A state's shares are as the DFT code divides it among the atoms, and another division would give other shares.", "zero_of_the_shifts": "The blank only adds HfO₂ to HfO₂, which should shift nothing, yet its vacuum step lies 0.26 ± 0.05 V from that of the stack with no layer, for an unknown cause. So the zero of these shifts is unsure by about that much, and those from the blank were mostly more negative than the measured ones.", "threshold_shift_of_all_cells_V": {"mean": 0.098, "standard_error": 0.073, "cells": 128, "mean_from_the_stack_with_no_layer": 0.363}, "r2SCAN": {"vacuum_step_hafnia_less_silica_eV": -0.945, "slab_gap_eV": 3.773, "highest_filled_state_shares": {"O": 0.94, "Si": 0.0, "Hf": 0.01, "Ga": 0.05, "Al": 0.0}, "lowest_empty_state_shares": {"O": 0.49, "Si": 0.02, "Hf": 0.11, "Ga": 0.37, "Al": 0.01}, "threshold_shift_V": -0.845, "largest_force_left_eV_per_angstrom": 0.069, "dopants": {"Al": {"effective_coordination_number": 4.74, "oxygen_bond_angstrom": 1.852, "share_of_its_oxygens_on_Si": 0.3, "share_of_its_oxygens_on_Hf": 0.7}, "Ga": {"effective_coordination_number": 3.79, "oxygen_bond_angstrom": 1.857, "share_of_its_oxygens_on_Si": 0.47, "share_of_its_oxygens_on_Hf": 0.47}}, "Si_O_Si_bridges": 42, "oxygens_on_one_Si": 12, "O_O_bonds": 0}, "structure_from_the_learned_potentials": {"cell_angstrom": [10.5, 10.5, 29.0], "elements": "O O Si O Si O Si O O O O Si O Si O O Si O O O O O O Si O O O O Si O O O Si Si Si O O Si O O Si O Si O O Si Si O O Si O Si Si O Si Si O O O O O O O O O O O Si O O Si Si Hf O O Hf O Hf Hf O O O O O O Hf O Hf O O O O O Hf Hf O Hf Hf O O Hf Hf O O Hf Hf Hf O O Hf O Hf O O O O O O Hf Hf O O O Hf O Hf O O O O O O O O O O O O Hf O O O Hf Hf O Ga O O O Al Ga O O O Ga O O Ga Ga Ga O Al O O", "tags": "11100011000100101010111111001111011110100100110001010000101110011011010122222211221222221121222212211121121121211122221212121121112111112112112111111111111111111111", "positions_angstrom": [[0.339, 2.944, 11.608], [3.142, 5.195, 10.665], [1.782, 7.889, 11.448], [10.055, 2.446, 9.222], [4.059, 4.326, 6.272], [10.076, 6.903, 8.064], [2.882, 5.426, 12.31], [5.772, 2.091, 12.763], [9.13, 8.247, 6.186], [6.52, 6.773, 8.027], [8.006, 0.011, 6.118], [4.5, 9.084, 10.83], [5.602, 4.932, 6.207], [1.937, 6.441, 5.964], [1.334, 7.451, 9.977], [5.473, 0.71, 6.855], [10.143, 2.557, 13.04], [7.048, 4.171, 8.259], [9.992, 4.18, 13.775], [9.766, 10.467, 7.971], [9.23, 0.23, 10.46], [5.517, 8.092, 10.094], [3.689, 9.85, 9.655], [3.072, 0.831, 9.692], [4.835, 3.519, 9.598], [8.844, 8.917, 12.485], [3.003, 5.303, 5.426], [2.064, 6.485, 7.59], [8.768, 8.463, 14.329], [9.9, 1.128, 17.976], [1.999, 3.363, 9.467], [4.316, 5.849, 12.89], [3.913, 1.186, 6.699], [8.19, 7.542, 11.592], [6.364, 4.038, 9.738], [5.198, 10.134, 11.867], [1.708, 6.606, 12.411], [9.46, 9.825, 6.48], [6.34, 5.472, 10.454], [7.665, 1.368, 8.312], [1.809, 9.397, 6.222], [8.104, 7.964, 10.039], [6.841, 5.403, 7.204], [6.835, 9.361, 8.231], [6.847, 7.378, 12.44], [0.864, 2.476, 10.169], [6.793, 7.977, 9.086], [0.389, 10.054, 5.697], [3.007, 0.001, 5.989], [4.556, 1.092, 12.278], [3.948, 2.685, 5.98], [3.381, 4.214, 9.364], [1.074, 7.456, 8.425], [0.328, 6.162, 5.66], [9.141, 1.09, 8.987], [9.542, 6.713, 6.538], [7.118, 4.491, 12.989], [3.537, 4.511, 7.753], [3.87, 1.607, 10.891], [7.169, 3.007, 10.73], [9.199, 6.321, 11.763], [3.166, 1.264, 8.144], [1.465, 8.93, 7.785], [10.353, 0.657, 12.84], [3.323, 8.327, 11.616], [2.218, 7.992, 5.46], [0.799, 9.152, 11.793], [7.124, 2.931, 12.358], [8.254, 5.712, 6.424], [1.514, 0.966, 10.179], [6.946, 0.243, 7.361], [9.924, 10.044, 11.749], [9.911, 8.828, 23.136], [2.907, 2.331, 21.567], [8.156, 4.735, 23.563], [8.16, 0.921, 22.048], [9.905, 2.333, 21.564], [4.658, 0.921, 22.051], [4.754, 4.99, 18.293], [8.202, 1.208, 19.921], [2.908, 7.579, 21.551], [1.159, 9.973, 23.568], [4.534, 8.92, 19.033], [8.162, 9.977, 23.569], [9.909, 5.051, 21.748], [6.41, 8.83, 23.14], [6.408, 10.306, 21.759], [1.161, 6.166, 22.031], [9.879, 9.152, 17.892], [6.494, 3.822, 17.905], [4.656, 9.976, 23.574], [2.973, 0.84, 18.137], [9.914, 7.579, 21.548], [2.91, 3.584, 23.149], [6.408, 3.587, 23.144], [8.157, 2.291, 23.52], [3.022, 2.439, 19.499], [9.907, 3.585, 23.146], [9.91, 10.305, 21.752], [2.052, 8.494, 17.154], [1.585, 0.328, 14.077], [8.123, 5.08, 18.359], [4.66, 2.289, 23.524], [8.193, 3.693, 19.804], [6.371, 7.798, 19.364], [1.159, 0.92, 22.046], [9.974, 2.583, 19.39], [1.101, 6.4, 19.779], [1.159, 7.53, 23.507], [9.923, 7.764, 19.42], [1.159, 4.729, 23.564], [0.946, 5.158, 17.716], [4.632, 6.473, 19.877], [2.934, 5.961, 17.979], [6.409, 5.052, 21.743], [8.162, 7.537, 23.502], [6.404, 2.332, 21.564], [2.911, 5.049, 21.75], [2.843, 7.58, 19.313], [8.16, 6.17, 22.029], [1.529, 3.717, 16.252], [4.66, 4.733, 23.565], [8.162, 6.445, 19.893], [2.909, 8.828, 23.139], [1.138, 1.184, 19.883], [8.215, 10.337, 18.378], [1.155, 2.286, 23.521], [1.283, 8.944, 19.596], [9.791, 6.415, 17.89], [0.812, 2.298, 14.172], [6.411, 7.582, 21.55], [2.293, 8.905, 14.574], [1.361, 3.621, 19.124], [3.753, 3.192, 17.587], [4.68, 3.737, 19.84], [4.874, 7.586, 15.733], [4.663, 7.536, 23.502], [6.962, 8.846, 17.667], [6.447, 2.468, 19.456], [2.909, 10.304, 21.755], [9.725, 3.925, 17.805], [4.704, 1.139, 19.905], [4.66, 6.168, 22.029], [1.054, 10.348, 18.153], [7.545, 9.285, 14.921], [8.79, 5.459, 13.32], [6.408, 0.89, 18.121], [8.504, 2.3, 12.907], [6.377, 6.277, 18.028], [1.133, 4.307, 14.61], [2.523, 2.232, 16.624], [8.142, 8.967, 19.828], [8.698, 6.867, 14.484], [4.718, 10.126, 16.482], [6.149, 8.833, 16.015], [1.689, 0.697, 16.042], [10.235, 8.972, 14.822], [5.912, 5.847, 12.176], [1.037, 7.809, 15.508], [3.536, 8.777, 15.965], [2.3, 4.326, 13.311], [4.731, 0.092, 18.268], [0.985, 5.996, 15.624], [3.343, 0.9, 13.363]]}, "structure_after_r2SCAN": {"cell_angstrom": [10.5, 10.5, 29.0], "elements": "O O Si O Si O Si O O O O Si O Si O O Si O O O O O O Si O O O O Si O O O Si Si Si O O Si O O Si O Si O O Si Si O O Si O Si Si O Si Si O O O O O O O O O O O Si O O Si Si Hf O O Hf O Hf Hf O O O O O O Hf O Hf O O O O O Hf Hf O Hf Hf O O Hf Hf O O Hf Hf Hf O O Hf O Hf O O O O O O Hf Hf O O O Hf O Hf O O O O O O O O O O O O Hf O O O Hf Hf O Ga O O O Al Ga O O O Ga O O Ga Ga Ga O Al O O", "tags": "11100011000100101010111111001111011110100100110001010000101110011011010122222211221222221121222212211121121121211122221212121121112111112112112111111111111111111111", "positions_angstrom": [[0.276, 2.827, 11.589], [3.199, 5.319, 10.544], [1.864, 7.878, 11.427], [10.055, 2.446, 9.222], [4.059, 4.326, 6.272], [10.076, 6.903, 8.064], [2.94, 5.408, 12.19], [5.775, 2.092, 12.741], [9.13, 8.247, 6.186], [6.52, 6.773, 8.027], [8.006, 0.011, 6.118], [4.543, 9.077, 10.794], [5.602, 4.932, 6.207], [1.937, 6.441, 5.964], [1.29, 7.482, 9.986], [5.473, 0.71, 6.855], [10.148, 2.394, 13.033], [7.048, 4.171, 8.259], [10.088, 4.017, 13.771], [9.766, 10.467, 7.971], [9.256, 0.186, 10.426], [5.548, 8.065, 10.097], [3.697, 9.822, 9.632], [3.084, 0.806, 9.677], [4.857, 3.527, 9.606], [9.09, 8.716, 12.332], [3.003, 5.303, 5.426], [2.064, 6.485, 7.59], [9.161, 8.357, 14.138], [10.407, 0.845, 17.609], [2.027, 3.374, 9.534], [4.342, 5.807, 12.858], [3.913, 1.186, 6.699], [8.282, 7.386, 11.499], [6.39, 4.043, 9.754], [5.267, 10.131, 11.797], [1.758, 6.587, 12.381], [9.46, 9.825, 6.48], [6.375, 5.459, 10.497], [7.665, 1.368, 8.312], [1.809, 9.397, 6.222], [8.139, 7.899, 9.981], [6.841, 5.403, 7.204], [6.835, 9.361, 8.231], [6.983, 7.33, 12.425], [0.872, 2.458, 10.163], [6.793, 7.977, 9.086], [0.389, 10.054, 5.697], [3.007, 0.001, 5.989], [4.601, 1.074, 12.222], [3.948, 2.685, 5.98], [3.409, 4.222, 9.353], [1.074, 7.456, 8.425], [0.328, 6.162, 5.66], [9.141, 1.09, 8.987], [9.542, 6.713, 6.538], [7.183, 4.447, 13.01], [3.537, 4.511, 7.753], [3.91, 1.587, 10.841], [7.195, 2.99, 10.729], [9.231, 6.113, 11.634], [3.166, 1.264, 8.144], [1.465, 8.93, 7.785], [10.289, 0.547, 12.836], [3.412, 8.252, 11.564], [2.218, 7.992, 5.46], [0.998, 9.241, 11.78], [7.152, 2.899, 12.36], [8.254, 5.712, 6.424], [1.526, 0.946, 10.151], [6.946, 0.243, 7.361], [10.012, 9.987, 11.661], [10.461, 8.524, 22.737], [3.457, 2.026, 21.168], [8.706, 4.43, 23.164], [8.709, 0.616, 21.649], [10.455, 2.029, 21.166], [5.208, 0.616, 21.652], [5.298, 4.686, 17.894], [8.73, 0.907, 19.523], [3.457, 7.274, 21.152], [1.709, 9.668, 23.169], [5.067, 8.63, 18.638], [8.712, 9.673, 23.17], [10.459, 4.747, 21.349], [6.959, 8.525, 22.741], [6.957, 10.001, 21.36], [1.71, 5.862, 21.632], [10.424, 8.865, 17.498], [7.038, 3.508, 17.518], [5.205, 9.672, 23.175], [3.507, 0.564, 17.752], [10.464, 7.275, 21.149], [3.459, 3.28, 22.75], [6.958, 3.283, 22.745], [8.706, 1.987, 23.121], [3.574, 2.16, 19.115], [10.457, 3.281, 22.748], [10.46, 10.001, 21.353], [2.601, 8.202, 16.812], [1.653, 0.094, 13.915], [8.657, 4.78, 17.978], [5.21, 1.985, 23.125], [8.726, 3.396, 19.418], [6.916, 7.478, 18.968], [1.709, 0.615, 21.648], [10.506, 2.292, 19.004], [1.654, 6.088, 19.366], [1.708, 7.226, 23.108], [10.459, 7.49, 19.038], [1.709, 4.424, 23.165], [1.49, 4.908, 17.408], [5.186, 6.173, 19.478], [3.494, 5.679, 17.579], [6.959, 4.748, 21.344], [8.711, 7.232, 23.103], [6.954, 2.027, 21.165], [3.46, 4.745, 21.351], [3.397, 7.301, 18.91], [8.709, 5.865, 21.63], [2.089, 3.495, 15.921], [5.21, 4.429, 23.166], [8.676, 6.147, 19.503], [3.458, 8.523, 22.74], [1.678, 0.888, 19.498], [8.74, 10.039, 17.976], [1.704, 1.982, 23.122], [1.814, 8.635, 19.232], [10.308, 6.14, 17.54], [0.913, 2.125, 14.07], [6.961, 7.278, 21.151], [2.652, 8.731, 14.276], [1.907, 3.316, 18.754], [4.311, 2.891, 17.199], [5.224, 3.443, 19.453], [5.383, 7.399, 15.215], [5.212, 7.231, 23.103], [7.472, 8.535, 17.289], [6.99, 2.163, 19.058], [3.458, 9.999, 21.356], [10.279, 3.648, 17.442], [5.241, 0.84, 19.509], [5.209, 5.864, 21.63], [1.577, 10.082, 17.816], [8.039, 9.305, 14.729], [8.937, 5.319, 13.254], [6.928, 0.585, 17.728], [8.494, 2.214, 12.924], [6.91, 5.976, 17.608], [1.354, 4.038, 14.395], [3.033, 1.975, 16.259], [8.688, 8.675, 19.428], [8.993, 6.783, 14.356], [5.186, 9.875, 16.113], [6.612, 8.64, 15.669], [2.018, 0.475, 15.816], [10.679, 8.809, 14.534], [5.984, 5.83, 12.244], [1.478, 7.568, 15.233], [4.009, 8.54, 15.53], [2.359, 4.16, 12.976], [5.242, -0.192, 17.895], [1.369, 5.759, 15.342], [3.398, 0.824, 13.283]]}, "run_times": ["melt and quench of 2 cells with the learned potential PET-MAD, 64 runs (164 atoms): 2,758 to 4,999 s each on 4 vCPUs (AMD EPYC, Intel Xeon).", "r²SCAN relaxation, 128 runs (164 atoms): 114 to 558 s each on 16 vCPUs (AMD EPYC, Intel Xeon).", "HSE06 single point, 4 runs (164 atoms): 427 to 525 s each on 16 vCPUs (AMD EPYC)."]}